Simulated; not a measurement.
{"material": "amorphous Al₇₃Si₂₇ oxynitride with 26% N", "family": "silicate glasses and oxynitrides", "design": {"base": "Al", "second": "Si", "second_percent": 27, "third": null, "third_percent": 0, "fourth": null, "fourth_percent": 0, "nitrogen": 26}, "nominal_atomic_percent": {"Al": 29.83, "N": 15.37, "O": 43.76, "Si": 11.03}, "method": "One cell of this glass, which learned potentials quenched from the melt and DFT then relaxed. One cell's values scatter about the glass's. Springs kept the hot anions from pairing. So fast a quench leaves more disorder than a real glass has, and the composition may really crystallise or unmix. VASP then calculated the cells in r²SCAN+rVV10 at one k-point, without spin. A cell counts as relaxed if no force is over 0.15 eV/Å. A learned potential proposes how the ions follow a strain or a field, and directions in which it slides are pinned. That can leave one cell's modulus a fifth too high. The moduli are Voigt's averages, an upper bound. Neighbours are counted within 1.32 times the cation's usual distance to its three nearest anions, and their means are over the cations. The mean bond length averages each kind of bond's median. The formation energy is from the elements' crystals and molecules, whose runs had their own cutoff and k-meshes, with no correction. The electrons' responses are plain r²SCAN's. The spectrum is of independent electrons on a finer mesh, with the empty bands raised by HSE06's shift. Tauc's line is fitted where α is 30,000 to 200,000 per cm, and no gap is given where it ends well below the cells' lowest transitions. The index is at 633 nm, from ε∞ in a finite field, with that spectrum's dispersion.", "check_against_measurements": {"summary": "Against measurements on dense films and bulk glasses of oxides and oxynitrides, this method's mean error, and its root-mean-square error in a change, were: density 1% low and 5% (45 cases); Young's modulus 18% low and 21% (29 cases); index 1% high and 3% (34 cases); dielectric constant κ 3% low and 37% (76 cases); Tauc gap 13% low and 23% (31 cases, and 1 with no value). Over amorphous materials of all sorts, they were 1% high and 2% for 50 bond lengths, and 1% high and 13% for 53 coordination numbers. No formation energy or thermal conductivity was compared.", "properties": {"density": {"bar": "met", "least_change_taken_as_resolved": "12%"}, "Young's modulus": {"bar": "missed, with an error in a change of 21% (23% among films), against a bar of 11% and 64% for predicting no change", "least_change_taken_as_resolved": "26%"}, "refractive index": {"bar": "missed, with an error in a change of 4.1% among films, against a bar of 3.5% and 19% for predicting no change", "least_change_taken_as_resolved": "7%"}, "dielectric constant κ": {"bar": "missed, with an error in a change of 37% (45% among films), against a bar of 15% and 90% for predicting no change", "least_change_taken_as_resolved": "45%"}, "Tauc gap": {"bar": "missed, with an error in a change of 23%, against a bar of 9% and 39% for predicting no change", "least_change_taken_as_resolved": "26%"}, "mean bond length": {"bar": "missed, with an error in a change of 2.7% among films, against a bar of 2% and 22% for predicting no change", "least_change_taken_as_resolved": "4%"}, "mean coordination number": {"bar": "missed, with an error in a change of 13% (15% among films), against a bar of 10% and 69% for predicting no change", "least_change_taken_as_resolved": "17%"}}}, "atoms_in_the_cell": {"Al": 30, "N": 16, "O": 43, "Si": 11}, "density_g_per_cm3": 3.046, "youngs_modulus_gpa": 178.224, "mean_coordination": 4.293, "mean_bond_length_angstrom": 1.793, "formation_energy_ev_per_atom": -2.576, "static_dielectric_constant": 8.127, "refractive_index": 1.763, "tauc_gap_ev": 5.364, "bulk_modulus_gpa": 134.574, "shear_modulus_gpa": 69.658, "electronic_dielectric_constant": 3.048, "hse06_gap_between_levels_at_gamma_ev": 4.548, "failures": [], "structure_from_the_learned_potential": {"cubic_cell_side_angstrom": 10.357, "positions_angstrom": {"Al": [[0.442, 6.81, 1.886], [8.755, 0.616, 9.013], [7.931, 0.55, 4.581], [3.212, 5.749, 3.204], [3.642, 9.794, 0.739], [1.75, 3.075, 8.107], [10.257, 8.727, 7.805], [6.181, 6.579, 6.554], [5.119, 3.777, 6.067], [5.889, 1.586, 7.931], [6.234, 0.156, 10.186], [5.809, 0.454, 3.018], [4.338, 3.013, 10.213], [2.257, 7.619, 9.099], [4.413, 0.915, 5.418], [4.384, 3.081, 3.322], [10.012, 8.197, 4.923], [8.102, 6.087, 1.565], [9.195, 8.902, 2.539], [0.281, 4.222, 2.69], [8.531, 7.897, 9.882], [7.081, 7.939, 3.882], [10.241, 5.766, 9.347], [0.565, 0.902, 5.58], [2.103, 3.466, 5.335], [0.703, 9.702, 0.512], [8.934, 1.462, 1.67], [4.366, 5.147, 8.497], [4.476, 9.4, 7.846], [2.633, 5.369, 0.583]], "N": [[6.81, 6.387, 4.807], [5.77, 8.22, 7.306], [6.763, 5.149, 2.224], [9.284, 1.581, 5.14], [8.586, 8.256, 8.045], [8.48, 9.113, 4.341], [3.523, 9.516, 5.293], [4.124, 1.295, 3.463], [5.663, 4.802, 9.89], [0.058, 2.759, 1.55], [4.045, 5.81, 1.604], [0.656, 9.396, 6.158], [8.441, 6.036, 10.082], [0.739, 7.0, 8.171], [7.078, 0.249, 8.279], [2.207, 0.779, 1.273]], "O": [[8.219, 3.968, 4.128], [7.58, 1.021, 2.819], [6.177, 0.763, 4.878], [0.426, 3.72, 4.416], [10.136, 6.603, 5.661], [5.314, 0.041, 1.368], [4.964, 3.305, 1.61], [8.037, 3.655, 9.054], [1.529, 0.879, 4.073], [9.142, 3.961, 6.55], [1.417, 2.218, 6.524], [2.775, 8.817, 7.809], [6.994, 8.742, 9.953], [3.179, 9.313, 2.664], [5.622, 8.956, 3.57], [9.916, 10.333, 1.788], [1.754, 4.757, 6.601], [4.763, 5.382, 6.788], [10.266, 9.898, 9.254], [1.455, 1.957, 9.438], [3.863, 7.063, 4.058], [4.545, 9.625, 9.582], [7.124, 5.758, 7.763], [2.179, 8.691, 0.172], [2.23, 7.198, 5.932], [3.785, 2.689, 5.709], [2.61, 3.537, 0.688], [1.577, 5.596, 2.581], [6.239, 2.994, 7.056], [5.64, 3.945, 4.333], [0.209, 4.146, 8.662], [3.236, 6.189, 9.332], [9.561, 5.585, 2.32], [9.909, 8.093, 0.776], [9.503, 1.788, 8.018], [5.383, 1.773, 9.642], [1.027, 6.039, 0.294], [0.282, 8.022, 3.215], [3.471, 3.592, 8.626], [3.043, 4.113, 3.874], [8.02, 1.011, 0.216], [4.563, 0.672, 7.189], [7.827, 7.739, 2.216]], "Si": [[9.297, 3.249, 5.104], [7.058, 8.91, 8.152], [7.248, 5.073, 9.175], [2.305, 8.792, 6.193], [4.051, 8.619, 3.944], [1.467, 2.273, 0.664], [2.637, 0.58, 2.962], [5.411, 4.931, 1.271], [6.915, 4.95, 3.916], [9.23, 3.336, 8.026], [1.063, 6.256, 6.578]]}}, "structure_relaxed_by_dft": {"cubic_cell_side_angstrom": 10.345, "positions_angstrom": {"Al": [[0.445, 6.806, 1.887], [8.743, 0.615, 9.007], [7.916, 0.545, 4.588], [3.208, 5.738, 3.205], [3.646, 9.783, 0.735], [1.751, 3.074, 8.092], [10.256, 8.732, 7.803], [6.172, 6.578, 6.546], [5.109, 3.777, 6.059], [5.875, 1.588, 7.919], [6.232, 0.159, 10.174], [5.81, 0.452, 3.014], [4.324, 3.003, 10.198], [2.254, 7.6, 9.099], [4.404, 0.919, 5.412], [4.384, 3.078, 3.314], [10.0, 8.185, 4.918], [8.092, 6.087, 1.559], [9.183, 8.892, 2.534], [0.273, 4.214, 2.684], [8.518, 7.895, 9.873], [7.072, 7.928, 3.885], [10.227, 5.761, 9.336], [0.567, 0.902, 5.571], [2.099, 3.462, 5.328], [0.71, 9.688, 0.522], [8.93, 1.455, 1.677], [4.357, 5.143, 8.485], [4.461, 9.388, 7.835], [2.617, 5.362, 0.598]], "N": [[6.806, 6.375, 4.805], [5.761, 8.217, 7.289], [6.756, 5.14, 2.218], [9.272, 1.575, 5.135], [8.583, 8.259, 8.033], [8.472, 9.099, 4.342], [3.517, 9.502, 5.288], [4.124, 1.289, 3.459], [5.654, 4.805, 9.873], [0.051, 2.749, 1.548], [4.039, 5.811, 1.604], [0.654, 9.388, 6.151], [8.431, 6.031, 10.064], [0.733, 6.993, 8.156], [7.065, 0.256, 8.266], [2.211, 0.779, 1.267]], "O": [[8.216, 3.959, 4.105], [7.575, 1.012, 2.824], [6.164, 0.762, 4.878], [0.43, 3.716, 4.41], [10.119, 6.587, 5.644], [5.312, 0.038, 1.367], [4.955, 3.304, 1.602], [8.02, 3.646, 9.044], [1.532, 0.883, 4.067], [9.131, 3.958, 6.539], [1.414, 2.213, 6.516], [2.769, 8.787, 7.801], [6.982, 8.734, 9.942], [3.176, 9.297, 2.655], [5.617, 8.947, 3.567], [9.917, 10.32, 1.794], [1.749, 4.745, 6.602], [4.756, 5.378, 6.778], [10.268, 9.895, 9.249], [1.456, 1.957, 9.422], [3.857, 7.052, 4.054], [4.539, 9.617, 9.568], [7.121, 5.755, 7.747], [2.179, 8.675, 0.181], [2.223, 7.181, 5.919], [3.778, 2.685, 5.703], [2.603, 3.533, 0.688], [1.578, 5.58, 2.564], [6.232, 2.995, 7.045], [5.633, 3.936, 4.328], [0.208, 4.143, 8.65], [3.229, 6.174, 9.33], [9.551, 5.579, 2.305], [9.89, 8.084, 0.778], [9.492, 1.781, 8.01], [5.38, 1.774, 9.63], [1.025, 6.053, 0.289], [0.285, 8.012, 3.214], [3.467, 3.584, 8.614], [3.036, 4.1, 3.868], [8.013, 1.0, 0.225], [4.546, 0.673, 7.181], [7.816, 7.729, 2.224]], "Si": [[9.287, 3.241, 5.093], [7.052, 8.903, 8.133], [7.236, 5.071, 9.163], [2.299, 8.776, 6.184], [4.046, 8.609, 3.938], [1.459, 2.27, 0.662], [2.638, 0.581, 2.953], [5.403, 4.936, 1.266], [6.91, 4.944, 3.909], [9.214, 3.328, 8.016], [1.054, 6.243, 6.572]]}}, "run_times": ["melt and quench on the learned potential PET-MAD-S 1.6 (with VASP's single points, to correct its pressure), 6 runs (98 to 100 atoms): 2,518 to 10,465 s each on 4 vCPUs (AMD EPYC, Intel Xeon).", "r²SCAN+rVV10 relaxation in VASP, 6 runs (98 to 100 atoms): 286 to 575 s each on 16 vCPUs (AMD EPYC).", "r²SCAN response to a field in VASP, 4 runs (98 to 100 atoms): 375 to 725 s each on 16 vCPUs (AMD EPYC, Intel Xeon).", "r²SCAN+rVV10 force constants in VASP, 4 runs (98 to 100 atoms): 345 to 1,360 s each on 16 vCPUs (AMD EPYC, Intel Xeon).", "r²SCAN+rVV10 elastic constants in VASP, 6 runs (98 to 100 atoms): 436 to 1,611 s each on 16 vCPUs (AMD EPYC, Intel Xeon).", "HSE06 levels in VASP, 4 runs (98 to 100 atoms): 85 to 122 s each on 16 vCPUs (AMD EPYC, Intel Xeon).", "r²SCAN optical spectrum in VASP, 4 runs (98 to 100 atoms): 289 to 786 s each on 16 vCPUs (AMD EPYC, Intel Xeon)."]}